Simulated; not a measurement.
{"material": "amorphous Sm₀.₇Nb₀.₃O₁.₈ on 4H-SiC", "family": "amorphous insulators on GaN and silicon carbide", "design": {"channel": "4H-SiC", "host": "Sm", "guest": "Nb", "share": 0.3, "nitrogen": 0}, "what": "one periodic stack of amorphous Sm₀.₇Nb₀.₃O₁.₈ and 4H-SiC(0001), with two interfaces", "formula": "Nb9Sm21C120H24O66Si120", "method": "Quenched from the melt with the learned potential PET-MAD, and partly relaxed in r²SCAN (our DFT code) with the channel's inner planes held. The barriers use this stack's line-up, HSE06 edges for the channel, and dielectric-dependent PBE0 edges for the vibrating glass. The channel is two mirrored halves, whose backs are capped with hydrogen and face each other across a gap.", "check_against_measurements": {"summary": "Barriers for holes were compared with 18 photoemission values from three groups, mostly of simple oxides on GaN. A change of insulator within one group's values was 0.63 eV off, against 1.03 eV for predicting no change, but among the metal oxides alone it was hardly better than predicting no change. Barriers for electrons failed the same check (1.6 eV off, no better than no change), and oxynitrides, the interface's own dipole and the other properties are unchecked.", "properties": {"barrier for holes": {"bar": "missed, with an error in a change of 0.63 eV, where 0.5 was allowed and predicting no change gives 1.03", "least_change_taken_as_resolved": "0.65 eV"}}, "failed": {"barrier for electrons": "an error in a change of 1.63 eV, against a bar of 0.50 and 1.60 for predicting no change"}}, "known_limit": "Against 12 measured cases on GaN and SiC, ten of this method's conduction edges were within about 0.8 eV, as often high as low. MgO's was about 3 eV too low, and that of an oxide of Al and Ti 1.5 eV too high. So a change in the barrier for electrons between insulators was no better than predicting none. Where our DFT code holds a lanthanide's 4f shell in the core, it uses pslibrary's PAW files with an added f projector. That projector was set by agreement with VASP, so a repeat in VASP isn't wholly independent.", "caveats": ["The learned potential treated Sm as Y. DFT has Sm with its 4f shell in the core, so the edges leave out any 4f levels.", "By our own rule, a cell is partly crystallised if its cations' strongest Bragg peak is over half a perfect crystal's. Glassy ones have 0.15 to 0.4 of it, and some lie between.", "The hybrid's gaps of these glasses can miss those of real films by about 2 eV either way. Silica's is 9.9 eV against a measured 8.9 (Afanas'ev and Stesmans, 2000), and MgO's barriers on GaN are 2.3 eV for holes and 0.1 for electrons, against a measured 1.2 and 2.8 (Supardan and colleagues, 2019)."], "quench_ps": 13.8, "partly_crystallised": false, "strongest_bragg_peak_of_the_cations": 0.351, "barriers_ev": {"electrons": 0.093, "holes": 2.152}, "r2scan_gap_at_one_k_point_ev": 0.909, "largest_force_left_ev_angstrom": 0.157, "structure_from_learned_potential": {"lattice_angstrom": [[9.228, 5.328, 0.0], [-9.228, 5.328, 0.0], [0.0, 0.0, 43.055]], "sites_fractional": [["Si", 0.0008, 0.5029, 0.6367], ["Si", 0.1673, 0.8356, 0.6361], ["Si", 0.0024, 0.0032, 0.6375], ["Si", 0.1644, 0.3363, 0.6386], ["Si", 0.3373, 0.6714, 0.6387], ["Si", 0.332, 0.1695, 0.6368], ["Si", 0.5009, 0.4959, 0.6363], ["Si", 0.6699, 0.8353, 0.6372], ["Si", 0.5015, 0.001, 0.6379], ["Si", 0.6633, 0.3293, 0.6361], ["Si", 0.8324, 0.664, 0.6368], ["Si", 0.8342, 0.1684, 0.6366], ["C", 0.1692, 0.6685, 0.6229], ["C", 0.3347, 0.0016, 0.6225], ["C", 0.1661, 0.171, 0.6226], ["C", 0.3338, 0.5021, 0.6236], ["C", 0.5019, 0.8348, 0.623], ["C", 0.4993, 0.3317, 0.6208], ["C", 0.6671, 0.6667, 0.6224], ["C", 0.8348, 0.0021, 0.6224], ["C", 0.6667, 0.1645, 0.6221], ["C", 0.8333, 0.4988, 0.6221], ["C", 0.9996, 0.8336, 0.6224], ["C", 1.0, 0.3359, 0.6224], ["Si", 0.1673, 0.6668, 0.5784], ["Si", 0.3338, 0.0004, 0.5784], ["Si", 0.1665, 0.1679, 0.5786], ["Si", 0.3332, 0.5003, 0.5789], ["Si", 0.5001, 0.8334, 0.5786], ["Si", 0.4996, 0.3329, 0.5778], ["Si", 0.6668, 0.6667, 0.5784], ["Si", 0.8335, 0.0004, 0.5784], ["Si", 0.6664, 0.1658, 0.5782], ["Si", 0.8333, 0.4998, 0.5782], ["Si", 0.9998, 0.8334, 0.5784], ["Si", 0.0, 0.3337, 0.5783], ["C", 0.1667, 0.5, 0.5635], ["C", 0.3333, 0.8333, 0.5635], ["C", 0.1667, 1.0, 0.5635], ["C", 0.3333, 0.3333, 0.5635], ["C", 0.5, 0.6667, 0.5635], ["C", 0.5, 0.1667, 0.5635], ["C", 0.6667, 0.5, 0.5635], ["C", 0.8333, 0.8333, 0.5635], ["C", 0.6667, 1.0, 0.5635], ["C", 0.8333, 0.3333, 0.5635], ["C", 0.0, 0.6667, 0.5635], ["C", 0.0, 0.1667, 0.5635], ["Si", 0.1667, 0.5, 0.5195], ["Si", 0.3333, 0.8333, 0.5195], ["Si", 0.1667, 1.0, 0.5195], ["Si", 0.3333, 0.3333, 0.5195], ["Si", 0.5, 0.6667, 0.5195], ["Si", 0.5, 0.1667, 0.5195], ["Si", 0.6667, 0.5, 0.5195], ["Si", 0.8333, 0.8333, 0.5195], ["Si", 0.6667, 1.0, 0.5195], ["Si", 0.8333, 0.3333, 0.5195], ["Si", 0.0, 0.6667, 0.5195], ["Si", 0.0, 0.1667, 0.5195], ["C", 0.1667, 0.6667, 0.5049], ["C", 0.3333, 0.0, 0.5049], ["C", 0.1667, 0.1667, 0.5049], ["C", 0.3333, 0.5, 0.5049], ["C", 0.5, 0.8333, 0.5049], ["C", 0.5, 0.3333, 0.5049], ["C", 0.6667, 0.6667, 0.5049], ["C", 0.8333, 0.0, 0.5049], ["C", 0.6667, 0.1667, 0.5049], ["C", 0.8333, 0.5, 0.5049], ["C", 0.0, 0.8333, 0.5049], ["C", 0.0, 0.3333, 0.5049], ["Si", 0.1667, 0.6667, 0.461], ["Si", 0.3333, 0.0, 0.461], ["Si", 0.1667, 0.1667, 0.461], ["Si", 0.3333, 0.5, 0.461], ["Si", 0.5, 0.8333, 0.461], ["Si", 0.5, 0.3333, 0.461], ["Si", 0.6667, 0.6667, 0.461], ["Si", 0.8333, 0.0, 0.461], ["Si", 0.6667, 0.1667, 0.461], ["Si", 0.8333, 0.5, 0.461], ["Si", 0.0, 0.8333, 0.461], ["Si", 0.0, 0.3333, 0.461], ["C", 1.0, 0.5, 0.4466], ["C", 0.1667, 0.8333, 0.4466], ["C", 0.0, 0.0, 0.4466], ["C", 0.1667, 0.3333, 0.4466], ["C", 0.3333, 0.6667, 0.4466], ["C", 0.3333, 0.1667, 0.4466], ["C", 0.5, 0.5, 0.4466], ["C", 0.6667, 0.8333, 0.4466], ["C", 0.5, 1.0, 0.4466], ["C", 0.6667, 0.3333, 0.4466], ["C", 0.8333, 0.6667, 0.4466], ["C", 0.8333, 0.1667, 0.4466], ["Si", 1.0, 0.5, 0.4026], ["Si", 0.1667, 0.8333, 0.4026], ["Si", 0.0, 0.0, 0.4026], ["Si", 0.1667, 0.3333, 0.4026], ["Si", 0.3333, 0.6667, 0.4026], ["Si", 0.3333, 0.1667, 0.4026], ["Si", 0.5, 0.5, 0.4026], ["Si", 0.6667, 0.8333, 0.4026], ["Si", 0.5, 1.0, 0.4026], ["Si", 0.6667, 0.3333, 0.4026], ["Si", 0.8333, 0.6667, 0.4026], ["Si", 0.8333, 0.1667, 0.4026], ["C", 0.1667, 0.6667, 0.3879], ["C", 0.3333, 0.0, 0.3879], ["C", 0.1667, 0.1667, 0.3879], ["C", 0.3333, 0.5, 0.3879], ["C", 0.5, 0.8333, 0.3879], ["C", 0.5, 0.3333, 0.3879], ["C", 0.6667, 0.6667, 0.3879], ["C", 0.8333, 0.0, 0.3879], ["C", 0.6667, 0.1667, 0.3879], ["C", 0.8333, 0.5, 0.3879], ["C", 0.0, 0.8333, 0.3879], ["C", 0.0, 0.3333, 0.3879], ["H", 0.1667, 0.6667, 0.3631], ["H", 0.3333, 0.0, 0.3631], ["H", 0.1667, 0.1667, 0.3631], ["H", 0.3333, 0.5, 0.3631], ["H", 0.5, 0.8333, 0.3631], ["H", 0.5, 0.3333, 0.3631], ["H", 0.6667, 0.6667, 0.3631], ["H", 0.8333, 0.0, 0.3631], ["H", 0.6667, 0.1667, 0.3631], ["H", 0.8333, 0.5, 0.3631], ["H", 0.0, 0.8333, 0.3631], ["H", 0.0, 0.3333, 0.3631], ["Si", 0.9932, 0.496, 0.0006], ["Si", 0.1674, 0.8318, 0.9984], ["Si", 0.0004, 0.9996, 0.9972], ["Si", 0.1637, 0.3341, 0.9999], ["Si", 0.3357, 0.6653, 0.9982], ["Si", 0.3283, 0.1688, 0.0002], ["Si", 0.499, 0.4988, 0.0039], ["Si", 0.6682, 0.8351, 0.9995], ["Si", 0.5018, 0.0013, 0.999], ["Si", 0.6613, 0.3293, 0.0004], ["Si", 0.8346, 0.6654, 0.9998], ["Si", 0.8331, 0.1669, 0.9989], ["C", 0.1668, 0.6641, 0.0135], ["C", 0.3337, 0.0013, 0.0135], ["C", 0.1622, 0.1664, 0.0145], ["C", 0.3319, 0.4996, 0.0151], ["C", 0.4997, 0.833, 0.0138], ["C", 0.4974, 0.3317, 0.0157], ["C", 0.6682, 0.6682, 0.0146], ["C", 0.8346, 0.9999, 0.0138], ["C", 0.6664, 0.1659, 0.0148], ["C", 0.8284, 0.4976, 0.0152], ["C", 0.0006, 0.8335, 0.0138], ["C", 0.9979, 0.3325, 0.015], ["Si", 0.167, 0.6664, 0.0577], ["Si", 0.3333, 0.0, 0.0577], ["Si", 0.1651, 0.166, 0.0581], ["Si", 0.3329, 0.5, 0.0588], ["Si", 0.4998, 0.8335, 0.0579], ["Si", 0.4995, 0.3329, 0.0591], ["Si", 0.6671, 0.6671, 0.0587], ["Si", 0.834, 0.0002, 0.0577], ["Si", 0.6668, 0.1664, 0.0582], ["Si", 0.8327, 0.4996, 0.0585], ["Si", 0.0004, 0.8338, 0.0577], ["Si", 0.9994, 0.3329, 0.0584], ["C", 0.1667, 0.5, 0.073], ["C", 0.3333, 0.8333, 0.073], ["C", 0.1667, 1.0, 0.073], ["C", 0.3333, 0.3333, 0.073], ["C", 0.5, 0.6667, 0.073], ["C", 0.5, 0.1667, 0.073], ["C", 0.6667, 0.5, 0.073], ["C", 0.8333, 0.8333, 0.073], ["C", 0.6667, 1.0, 0.073], ["C", 0.8333, 0.3333, 0.073], ["C", 0.0, 0.6667, 0.073], ["C", 0.0, 0.1667, 0.073], ["Si", 0.1667, 0.5, 0.117], ["Si", 0.3333, 0.8333, 0.117], ["Si", 0.1667, 1.0, 0.117], ["Si", 0.3333, 0.3333, 0.117], ["Si", 0.5, 0.6667, 0.117], ["Si", 0.5, 0.1667, 0.117], ["Si", 0.6667, 0.5, 0.117], ["Si", 0.8333, 0.8333, 0.117], ["Si", 0.6667, 1.0, 0.117], ["Si", 0.8333, 0.3333, 0.117], ["Si", 0.0, 0.6667, 0.117], ["Si", 0.0, 0.1667, 0.117], ["C", 0.1667, 0.6667, 0.1316], ["C", 0.3333, 0.0, 0.1316], ["C", 0.1667, 0.1667, 0.1316], ["C", 0.3333, 0.5, 0.1316], ["C", 0.5, 0.8333, 0.1316], ["C", 0.5, 0.3333, 0.1316], ["C", 0.6667, 0.6667, 0.1316], ["C", 0.8333, 0.0, 0.1316], ["C", 0.6667, 0.1667, 0.1316], ["C", 0.8333, 0.5, 0.1316], ["C", 0.0, 0.8333, 0.1316], ["C", 0.0, 0.3333, 0.1316], ["Si", 0.1667, 0.6667, 0.1755], ["Si", 0.3333, 0.0, 0.1755], ["Si", 0.1667, 0.1667, 0.1755], ["Si", 0.3333, 0.5, 0.1755], ["Si", 0.5, 0.8333, 0.1755], ["Si", 0.5, 0.3333, 0.1755], ["Si", 0.6667, 0.6667, 0.1755], ["Si", 0.8333, 0.0, 0.1755], ["Si", 0.6667, 0.1667, 0.1755], ["Si", 0.8333, 0.5, 0.1755], ["Si", 0.0, 0.8333, 0.1755], ["Si", 0.0, 0.3333, 0.1755], ["C", 1.0, 0.5, 0.1899], ["C", 0.1667, 0.8333, 0.1899], ["C", 0.0, 0.0, 0.1899], ["C", 0.1667, 0.3333, 0.1899], ["C", 0.3333, 0.6667, 0.1899], ["C", 0.3333, 0.1667, 0.1899], ["C", 0.5, 0.5, 0.1899], ["C", 0.6667, 0.8333, 0.1899], ["C", 0.5, 1.0, 0.1899], ["C", 0.6667, 0.3333, 0.1899], ["C", 0.8333, 0.6667, 0.1899], ["C", 0.8333, 0.1667, 0.1899], ["Si", 1.0, 0.5, 0.2339], ["Si", 0.1667, 0.8333, 0.2339], ["Si", 0.0, 0.0, 0.2339], ["Si", 0.1667, 0.3333, 0.2339], ["Si", 0.3333, 0.6667, 0.2339], ["Si", 0.3333, 0.1667, 0.2339], ["Si", 0.5, 0.5, 0.2339], ["Si", 0.6667, 0.8333, 0.2339], ["Si", 0.5, 1.0, 0.2339], ["Si", 0.6667, 0.3333, 0.2339], ["Si", 0.8333, 0.6667, 0.2339], ["Si", 0.8333, 0.1667, 0.2339], ["C", 0.1667, 0.6667, 0.2486], ["C", 0.3333, 0.0, 0.2486], ["C", 0.1667, 0.1667, 0.2486], ["C", 0.3333, 0.5, 0.2486], ["C", 0.5, 0.8333, 0.2486], ["C", 0.5, 0.3333, 0.2486], ["C", 0.6667, 0.6667, 0.2486], ["C", 0.8333, 0.0, 0.2486], ["C", 0.6667, 0.1667, 0.2486], ["C", 0.8333, 0.5, 0.2486], ["C", 0.0, 0.8333, 0.2486], ["C", 0.0, 0.3333, 0.2486], ["H", 0.1667, 0.6667, 0.2734], ["H", 0.3333, 0.0, 0.2734], ["H", 0.1667, 0.1667, 0.2734], ["H", 0.3333, 0.5, 0.2734], ["H", 0.5, 0.8333, 0.2734], ["H", 0.5, 0.3333, 0.2734], ["H", 0.6667, 0.6667, 0.2734], ["H", 0.8333, 0.0, 0.2734], ["H", 0.6667, 0.1667, 0.2734], ["H", 0.8333, 0.5, 0.2734], ["H", 0.0, 0.8333, 0.2734], ["H", 0.0, 0.3333, 0.2734], ["Sm", 0.0109, 0.8222, 0.9292], ["O", 0.2237, 0.032, 0.909], ["O", 0.8144, 0.3519, 0.7265], ["O", 0.5638, 0.7903, 0.899], ["Sm", 0.857, 0.8378, 0.7044], ["O", 0.8803, 0.2724, 0.7855], ["Sm", 0.5529, 0.4468, 0.8715], ["O", 0.3198, 0.419, 0.7513], ["O", 0.8275, 0.1602, 0.9616], ["Sm", 0.0645, 0.5771, 0.8587], ["O", 0.3977, 0.4092, 0.912], ["O", 0.325, 0.1662, 0.6741], ["O", 0.5517, 0.0382, 0.7505], ["O", 0.6761, 0.9002, 0.7993], ["O", 0.9809, 0.8694, 0.8763], ["O", 0.2338, 0.8342, 0.8647], ["Sm", 0.736, 0.8812, 0.8485], ["Sm", 0.6737, 0.4685, 0.707], ["O", 0.4843, 0.2721, 0.7345], ["Sm", 0.8922, 0.0699, 0.779], ["O", 0.6399, 0.3193, 0.963], ["O", 0.2897, 0.8274, 0.7275], ["O", 0.9158, 0.0827, 0.8313], ["O", 0.8757, 0.7913, 0.7887], ["Nb", 0.7932, 0.5896, 0.8114], ["O", 0.1555, 0.3521, 0.6771], ["O", 0.6789, 0.8426, 0.6753], ["O", 0.0565, 0.3113, 0.9023], ["Sm", 0.6408, 0.7073, 0.7691], ["Sm", 0.685, 0.0041, 0.9291], ["O", 0.345, 0.6818, 0.678], ["O", 0.7748, 0.0769, 0.8795], ["O", 0.4961, 0.0026, 0.8964], ["O", 0.4925, 0.8341, 0.8401], ["O", 0.2064, 0.0482, 0.7477], ["O", 0.4676, 0.7544, 0.7584], ["Sm", 0.1437, 0.5165, 0.9319], ["Nb", 0.9561, 0.3284, 0.7059], ["O", 0.8459, 0.1856, 0.6754], ["Sm", 0.1093, 0.8489, 0.7809], ["O", 0.6194, 0.3028, 0.8986], ["Sm", 0.5588, 0.8795, 0.7129], ["Sm", 0.7929, 0.4717, 0.9282], ["O", 0.992, 0.6413, 0.8156], ["O", 0.9723, 0.4847, 0.9632], ["O", 0.0062, 0.6084, 0.9062], ["Sm", 0.1123, 0.41, 0.7771], ["O", 0.0094, 0.9997, 0.9591], ["Sm", 0.6776, 0.2653, 0.7725], ["Nb", 0.1725, 0.975, 0.8647], ["O", 0.1683, 0.8316, 0.6748], ["Sm", 0.3534, 0.5078, 0.7038], ["O", 0.1644, 0.3471, 0.9624], ["Nb", 0.9777, 0.2414, 0.8613], ["Nb", 0.126, 0.6905, 0.7084], ["Sm", 0.188, 0.2205, 0.9242], ["O", 0.6663, 0.8303, 0.9615], ["Nb", 0.3237, 0.2454, 0.7598], ["O", 0.3442, 0.6509, 0.9603], ["O", 0.3256, 0.1862, 0.963], ["O", 0.6985, 0.411, 0.8338], ["O", 0.6871, 0.655, 0.8357], ["O", 0.0094, 0.5129, 0.676], ["O", 0.5029, 0.9985, 0.6766], ["O", 0.0005, 0.9994, 0.6748], ["O", 0.1546, 0.2258, 0.7908], ["O", 0.7049, 0.5035, 0.7737], ["Sm", 0.5403, 0.6191, 0.934], ["O", 0.1255, 0.5215, 0.7289], ["O", 0.2989, 0.8302, 0.7954], ["O", 0.7679, 0.9196, 0.7399], ["O", 0.8333, 0.6611, 0.962], ["O", 0.1443, 0.1761, 0.8667], ["O", 0.0048, 0.239, 0.7367], ["O", 0.8264, 0.6534, 0.675], ["O", 0.8765, 0.3483, 0.864], ["Sm", 0.6402, 0.1891, 0.858], ["O", 0.7002, 0.5987, 0.9069], ["O", 0.1616, 0.0017, 0.8212], ["O", 0.6544, 0.3198, 0.6732], ["O", 0.6146, 0.6331, 0.7231], ["O", 0.3855, 0.1876, 0.8561], ["O", 0.5126, 0.008, 0.9609], ["O", 0.2651, 0.6228, 0.8875], ["O", 0.1673, 0.8271, 0.9609], ["Nb", 0.2717, 0.2484, 0.8304], ["O", 0.4986, 0.4796, 0.674], ["O", 0.3863, 0.4373, 0.8376], ["Sm", 0.4541, 0.1417, 0.9305], ["Sm", 0.37, 0.0543, 0.7071], ["O", 0.4158, 0.2544, 0.7958], ["O", 0.5799, 0.098, 0.81], ["Nb", 0.412, 0.8119, 0.8782], ["Nb", 0.4936, 0.9117, 0.7878], ["O", 0.9972, 0.7211, 0.7317], ["O", 0.1038, 0.3989, 0.8338]]}, "structure_after_r2scan": {"lattice_angstrom": [[9.228, 5.328, 0.0], [-9.228, 5.328, 0.0], [0.0, 0.0, 43.055]], "sites_fractional": [["Si", 0.9988, 0.5011, 0.6358], ["Si", 0.1662, 0.8344, 0.6356], ["Si", 0.0031, 0.0044, 0.6361], ["Si", 0.1624, 0.3342, 0.6373], ["Si", 0.3366, 0.6707, 0.6381], ["Si", 0.3313, 0.1707, 0.6359], ["Si", 0.5026, 0.4962, 0.6353], ["Si", 0.6713, 0.8348, 0.6361], ["Si", 0.5018, 0.9997, 0.637], ["Si", 0.6617, 0.3277, 0.6358], ["Si", 0.8321, 0.6643, 0.6354], ["Si", 0.8333, 0.167, 0.6357], ["C", 0.1682, 0.6675, 0.6226], ["C", 0.334, 0.0012, 0.6226], ["C", 0.1661, 0.1708, 0.6214], ["C", 0.3336, 0.5012, 0.6235], ["C", 0.5018, 0.8336, 0.6225], ["C", 0.4992, 0.3313, 0.6202], ["C", 0.6671, 0.6666, 0.6214], ["C", 0.8351, 0.0021, 0.6215], ["C", 0.6663, 0.1641, 0.6216], ["C", 0.8317, 0.4977, 0.6217], ["C", 0.9999, 0.8337, 0.6218], ["C", 0.9986, 0.3349, 0.6217], ["Si", 0.1672, 0.6667, 0.5782], ["Si", 0.3337, 0.0004, 0.5784], ["Si", 0.1665, 0.1679, 0.578], ["Si", 0.3332, 0.5002, 0.5787], ["Si", 0.5002, 0.8331, 0.5784], ["Si", 0.4997, 0.3328, 0.5775], ["Si", 0.6667, 0.6666, 0.5779], ["Si", 0.8336, 0.0005, 0.578], ["Si", 0.6664, 0.1658, 0.578], ["Si", 0.8328, 0.4992, 0.578], ["Si", 0.9999, 0.8334, 0.5781], ["Si", 0.9996, 0.3333, 0.578], ["C", 0.1667, 0.5, 0.5635], ["C", 0.3333, 0.8333, 0.5635], ["C", 0.1667, 1.0, 0.5635], ["C", 0.3333, 0.3333, 0.5635], ["C", 0.5, 0.6667, 0.5635], ["C", 0.5, 0.1667, 0.5635], ["C", 0.6667, 0.5, 0.5635], ["C", 0.8333, 0.8333, 0.5635], ["C", 0.6667, 1.0, 0.5635], ["C", 0.8333, 0.3333, 0.5635], ["C", 0.0, 0.6667, 0.5635], ["C", 0.0, 0.1667, 0.5635], ["Si", 0.1667, 0.5, 0.5195], ["Si", 0.3333, 0.8333, 0.5195], ["Si", 0.1667, 1.0, 0.5195], ["Si", 0.3333, 0.3333, 0.5195], ["Si", 0.5, 0.6667, 0.5195], ["Si", 0.5, 0.1667, 0.5195], ["Si", 0.6667, 0.5, 0.5195], ["Si", 0.8333, 0.8333, 0.5195], ["Si", 0.6667, 1.0, 0.5195], ["Si", 0.8333, 0.3333, 0.5195], ["Si", 0.0, 0.6667, 0.5195], ["Si", 0.0, 0.1667, 0.5195], ["C", 0.1667, 0.6667, 0.5049], ["C", 0.3333, 0.0, 0.5049], ["C", 0.1667, 0.1667, 0.5049], ["C", 0.3333, 0.5, 0.5049], ["C", 0.5, 0.8333, 0.5049], ["C", 0.5, 0.3333, 0.5049], ["C", 0.6667, 0.6667, 0.5049], ["C", 0.8333, 0.0, 0.5049], ["C", 0.6667, 0.1667, 0.5049], ["C", 0.8333, 0.5, 0.5049], ["C", 0.0, 0.8333, 0.5049], ["C", 0.0, 0.3333, 0.5049], ["Si", 0.1667, 0.6667, 0.461], ["Si", 0.3333, 0.0, 0.461], ["Si", 0.1667, 0.1667, 0.461], ["Si", 0.3333, 0.5, 0.461], ["Si", 0.5, 0.8333, 0.461], ["Si", 0.5, 0.3333, 0.461], ["Si", 0.6667, 0.6667, 0.461], ["Si", 0.8333, 0.0, 0.461], ["Si", 0.6667, 0.1667, 0.461], ["Si", 0.8333, 0.5, 0.461], ["Si", 0.0, 0.8333, 0.461], ["Si", 0.0, 0.3333, 0.461], ["C", 1.0, 0.5, 0.4466], ["C", 0.1667, 0.8333, 0.4466], ["C", 0.0, 0.0, 0.4466], ["C", 0.1667, 0.3333, 0.4466], ["C", 0.3333, 0.6667, 0.4466], ["C", 0.3333, 0.1667, 0.4466], ["C", 0.5, 0.5, 0.4466], ["C", 0.6667, 0.8333, 0.4466], ["C", 0.5, 1.0, 0.4466], ["C", 0.6667, 0.3333, 0.4466], ["C", 0.8333, 0.6667, 0.4466], ["C", 0.8333, 0.1667, 0.4466], ["Si", 1.0, 0.5, 0.4026], ["Si", 0.1667, 0.8333, 0.4026], ["Si", 0.0, 0.0, 0.4026], ["Si", 0.1667, 0.3333, 0.4026], ["Si", 0.3333, 0.6667, 0.4026], ["Si", 0.3333, 0.1667, 0.4026], ["Si", 0.5, 0.5, 0.4026], ["Si", 0.6667, 0.8333, 0.4026], ["Si", 0.5, 1.0, 0.4026], ["Si", 0.6667, 0.3333, 0.4026], ["Si", 0.8333, 0.6667, 0.4026], ["Si", 0.8333, 0.1667, 0.4026], ["C", 0.1667, 0.6667, 0.3879], ["C", 0.3333, 0.0, 0.3879], ["C", 0.1667, 0.1667, 0.3879], ["C", 0.3333, 0.5, 0.3879], ["C", 0.5, 0.8333, 0.3879], ["C", 0.5, 0.3333, 0.3879], ["C", 0.6667, 0.6667, 0.3879], ["C", 0.8333, 0.0, 0.3879], ["C", 0.6667, 0.1667, 0.3879], ["C", 0.8333, 0.5, 0.3879], ["C", 0.0, 0.8333, 0.3879], ["C", 0.0, 0.3333, 0.3879], ["H", 0.1667, 0.6667, 0.3631], ["H", 0.3333, 0.0, 0.3631], ["H", 0.1667, 0.1667, 0.3631], ["H", 0.3333, 0.5, 0.3631], ["H", 0.5, 0.8333, 0.3631], ["H", 0.5, 0.3333, 0.3631], ["H", 0.6667, 0.6667, 0.3631], ["H", 0.8333, 0.0, 0.3631], ["H", 0.6667, 0.1667, 0.3631], ["H", 0.8333, 0.5, 0.3631], ["H", 0.0, 0.8333, 0.3631], ["H", 0.0, 0.3333, 0.3631], ["Si", 0.9959, 0.4972, 0.0007], ["Si", 0.1686, 0.8311, 0.9979], ["Si", 0.9997, 0.9995, 0.997], ["Si", 0.1639, 0.3331, 0.0008], ["Si", 0.3412, 0.6685, 0.9991], ["Si", 0.3272, 0.1666, 0.0009], ["Si", 0.4973, 0.4966, 0.0104], ["Si", 0.6689, 0.8371, 0.0005], ["Si", 0.5031, 0.0013, 0.9998], ["Si", 0.6636, 0.3303, 0.0001], ["Si", 0.8326, 0.6623, 0.9991], ["Si", 0.8349, 0.17, 0.9994], ["C", 0.1693, 0.665, 0.0134], ["C", 0.3337, 0.0004, 0.0136], ["C", 0.162, 0.1653, 0.0147], ["C", 0.3321, 0.4993, 0.0158], ["C", 0.502, 0.8347, 0.0148], ["C", 0.498, 0.3304, 0.0158], ["C", 0.6664, 0.6662, 0.0142], ["C", 0.8355, 0.0014, 0.0139], ["C", 0.6672, 0.1673, 0.0149], ["C", 0.8298, 0.4979, 0.0149], ["C", 0.9994, 0.8317, 0.0128], ["C", 0.9994, 0.3338, 0.0154], ["Si", 0.1675, 0.6668, 0.0576], ["Si", 0.3329, 0.9994, 0.0578], ["Si", 0.1643, 0.1652, 0.0582], ["Si", 0.332, 0.4998, 0.0598], ["Si", 0.5002, 0.8343, 0.0583], ["Si", 0.4996, 0.3318, 0.0599], ["Si", 0.6674, 0.6673, 0.0595], ["Si", 0.8342, 0.001, 0.0578], ["Si", 0.6673, 0.1669, 0.0583], ["Si", 0.8332, 0.4995, 0.0584], ["Si", 0.0004, 0.8331, 0.0573], ["Si", 0.9993, 0.3327, 0.0585], ["C", 0.1667, 0.5, 0.073], ["C", 0.3333, 0.8333, 0.073], ["C", 0.1667, 1.0, 0.073], ["C", 0.3333, 0.3333, 0.073], ["C", 0.5, 0.6667, 0.073], ["C", 0.5, 0.1667, 0.073], ["C", 0.6667, 0.5, 0.073], ["C", 0.8333, 0.8333, 0.073], ["C", 0.6667, 1.0, 0.073], ["C", 0.8333, 0.3333, 0.073], ["C", 0.0, 0.6667, 0.073], ["C", 0.0, 0.1667, 0.073], ["Si", 0.1667, 0.5, 0.117], ["Si", 0.3333, 0.8333, 0.117], ["Si", 0.1667, 1.0, 0.117], ["Si", 0.3333, 0.3333, 0.117], ["Si", 0.5, 0.6667, 0.117], ["Si", 0.5, 0.1667, 0.117], ["Si", 0.6667, 0.5, 0.117], ["Si", 0.8333, 0.8333, 0.117], ["Si", 0.6667, 1.0, 0.117], ["Si", 0.8333, 0.3333, 0.117], ["Si", 0.0, 0.6667, 0.117], ["Si", 0.0, 0.1667, 0.117], ["C", 0.1667, 0.6667, 0.1316], ["C", 0.3333, 0.0, 0.1316], ["C", 0.1667, 0.1667, 0.1316], ["C", 0.3333, 0.5, 0.1316], ["C", 0.5, 0.8333, 0.1316], ["C", 0.5, 0.3333, 0.1316], ["C", 0.6667, 0.6667, 0.1316], ["C", 0.8333, 0.0, 0.1316], ["C", 0.6667, 0.1667, 0.1316], ["C", 0.8333, 0.5, 0.1316], ["C", 0.0, 0.8333, 0.1316], ["C", 0.0, 0.3333, 0.1316], ["Si", 0.1667, 0.6667, 0.1755], ["Si", 0.3333, 0.0, 0.1755], ["Si", 0.1667, 0.1667, 0.1755], ["Si", 0.3333, 0.5, 0.1755], ["Si", 0.5, 0.8333, 0.1755], ["Si", 0.5, 0.3333, 0.1755], ["Si", 0.6667, 0.6667, 0.1755], ["Si", 0.8333, 0.0, 0.1755], ["Si", 0.6667, 0.1667, 0.1755], ["Si", 0.8333, 0.5, 0.1755], ["Si", 0.0, 0.8333, 0.1755], ["Si", 0.0, 0.3333, 0.1755], ["C", 1.0, 0.5, 0.1899], ["C", 0.1667, 0.8333, 0.1899], ["C", 0.0, 0.0, 0.1899], ["C", 0.1667, 0.3333, 0.1899], ["C", 0.3333, 0.6667, 0.1899], ["C", 0.3333, 0.1667, 0.1899], ["C", 0.5, 0.5, 0.1899], ["C", 0.6667, 0.8333, 0.1899], ["C", 0.5, 1.0, 0.1899], ["C", 0.6667, 0.3333, 0.1899], ["C", 0.8333, 0.6667, 0.1899], ["C", 0.8333, 0.1667, 0.1899], ["Si", 1.0, 0.5, 0.2339], ["Si", 0.1667, 0.8333, 0.2339], ["Si", 0.0, 0.0, 0.2339], ["Si", 0.1667, 0.3333, 0.2339], ["Si", 0.3333, 0.6667, 0.2339], ["Si", 0.3333, 0.1667, 0.2339], ["Si", 0.5, 0.5, 0.2339], ["Si", 0.6667, 0.8333, 0.2339], ["Si", 0.5, 1.0, 0.2339], ["Si", 0.6667, 0.3333, 0.2339], ["Si", 0.8333, 0.6667, 0.2339], ["Si", 0.8333, 0.1667, 0.2339], ["C", 0.1667, 0.6667, 0.2486], ["C", 0.3333, 0.0, 0.2486], ["C", 0.1667, 0.1667, 0.2486], ["C", 0.3333, 0.5, 0.2486], ["C", 0.5, 0.8333, 0.2486], ["C", 0.5, 0.3333, 0.2486], ["C", 0.6667, 0.6667, 0.2486], ["C", 0.8333, 0.0, 0.2486], ["C", 0.6667, 0.1667, 0.2486], ["C", 0.8333, 0.5, 0.2486], ["C", 0.0, 0.8333, 0.2486], ["C", 0.0, 0.3333, 0.2486], ["H", 0.1667, 0.6667, 0.2734], ["H", 0.3333, 0.0, 0.2734], ["H", 0.1667, 0.1667, 0.2734], ["H", 0.3333, 0.5, 0.2734], ["H", 0.5, 0.8333, 0.2734], ["H", 0.5, 0.3333, 0.2734], ["H", 0.6667, 0.6667, 0.2734], ["H", 0.8333, 0.0, 0.2734], ["H", 0.6667, 0.1667, 0.2734], ["H", 0.8333, 0.5, 0.2734], ["H", 0.0, 0.8333, 0.2734], ["H", 0.0, 0.3333, 0.2734], ["Sm", 0.0055, 0.8134, 0.9269], ["O", 0.2199, 0.0226, 0.9079], ["O", 0.8183, 0.3441, 0.7255], ["O", 0.5824, 0.7774, 0.8978], ["Sm", 0.8716, 0.8455, 0.7045], ["O", 0.8788, 0.2688, 0.7851], ["Sm", 0.5557, 0.4381, 0.8683], ["O", 0.3292, 0.4256, 0.7535], ["O", 0.835, 0.1751, 0.962], ["Sm", 0.0755, 0.5813, 0.8567], ["O", 0.4135, 0.4072, 0.9128], ["O", 0.3229, 0.1747, 0.6732], ["O", 0.5429, 0.0258, 0.7509], ["O", 0.6775, 0.8937, 0.7994], ["O", 0.9859, 0.8665, 0.8725], ["O", 0.253, 0.8383, 0.8635], ["Sm", 0.7624, 0.8708, 0.8495], ["Sm", 0.6857, 0.475, 0.7072], ["O", 0.4792, 0.2715, 0.7344], ["Sm", 0.8983, 0.0681, 0.778], ["O", 0.6398, 0.3228, 0.9627], ["O", 0.2653, 0.8236, 0.7307], ["O", 0.925, 0.0891, 0.8315], ["O", 0.8801, 0.7837, 0.7885], ["Nb", 0.8015, 0.5821, 0.8075], ["O", 0.1481, 0.3464, 0.6755], ["O", 0.6866, 0.8422, 0.6738], ["O", 0.0635, 0.3186, 0.9035], ["Sm", 0.6273, 0.6888, 0.7701], ["Sm", 0.6958, 0.0034, 0.9304], ["O", 0.3411, 0.6804, 0.6773], ["O", 0.7913, 0.0753, 0.8806], ["O", 0.5056, 0.9891, 0.8973], ["O", 0.5017, 0.8289, 0.8399], ["O", 0.1909, 0.0509, 0.7458], ["O", 0.4564, 0.7443, 0.7589], ["Sm", 0.1645, 0.5312, 0.933], ["Nb", 0.9584, 0.3228, 0.7044], ["O", 0.8435, 0.1804, 0.6746], ["Sm", 0.1198, 0.844, 0.7776], ["O", 0.6152, 0.2881, 0.8967], ["Sm", 0.5587, 0.8691, 0.712], ["Sm", 0.806, 0.4514, 0.9248], ["O", 0.9975, 0.6221, 0.8096], ["O", 0.979, 0.4901, 0.9633], ["O", 0.0256, 0.6189, 0.9057], ["Sm", 0.114, 0.4219, 0.7775], ["O", 0.006, 0.0008, 0.9587], ["Sm", 0.668, 0.2586, 0.7729], ["Nb", 0.1868, 0.9726, 0.863], ["O", 0.1655, 0.8289, 0.6746], ["Sm", 0.3515, 0.4993, 0.7031], ["O", 0.1721, 0.3523, 0.9636], ["Nb", 0.983, 0.2413, 0.8631], ["Nb", 0.1181, 0.6832, 0.7073], ["Sm", 0.1888, 0.2173, 0.9248], ["O", 0.6744, 0.8305, 0.9628], ["Nb", 0.3193, 0.244, 0.7597], ["O", 0.364, 0.6576, 0.9619], ["O", 0.3259, 0.1849, 0.9639], ["O", 0.7055, 0.3967, 0.8285], ["O", 0.6885, 0.6373, 0.8327], ["O", 0.0042, 0.5074, 0.675], ["O", 0.5022, 0.9937, 0.6753], ["O", 0.0081, 0.0093, 0.6733], ["O", 0.1546, 0.2276, 0.7906], ["O", 0.7074, 0.5015, 0.7699], ["Sm", 0.5792, 0.615, 0.9353], ["O", 0.1286, 0.5207, 0.7267], ["O", 0.2995, 0.8142, 0.7979], ["O", 0.764, 0.9155, 0.7397], ["O", 0.8137, 0.6498, 0.9611], ["O", 0.1442, 0.1781, 0.8675], ["O", 0.0151, 0.2408, 0.7356], ["O", 0.8298, 0.6565, 0.6734], ["O", 0.8814, 0.351, 0.8675], ["Sm", 0.6477, 0.1732, 0.8569], ["O", 0.7295, 0.599, 0.9026], ["O", 0.1601, 0.9987, 0.8202], ["O", 0.6503, 0.3138, 0.6729], ["O", 0.6068, 0.6372, 0.7215], ["O", 0.3755, 0.1759, 0.8558], ["O", 0.5158, 0.0035, 0.9619], ["O", 0.2767, 0.6167, 0.8853], ["O", 0.1716, 0.8264, 0.9604], ["Nb", 0.2593, 0.2411, 0.8296], ["O", 0.5069, 0.4827, 0.6727], ["O", 0.3824, 0.4301, 0.8347], ["Sm", 0.45, 0.131, 0.9306], ["Sm", 0.3702, 0.0557, 0.7055], ["O", 0.4068, 0.2409, 0.7957], ["O", 0.5692, 0.0859, 0.8097], ["Nb", 0.4297, 0.8023, 0.8783], ["Nb", 0.4936, 0.9012, 0.7884], ["O", 0.9758, 0.6969, 0.7293], ["O", 0.1044, 0.3949, 0.8343]]}, "definitions": "The barrier for holes is the channel's valence edge less the insulator's, and that for electrons is the insulator's conduction edge less the channel's. By our own rule, the glass's valence edge passes over one filled level for every 20 anions, which in oxides usually puts it 0.2 to 0.7 eV under the highest, and with nitrogen can put it further. Its conduction edge passes over up to as many empty levels that are spread over fewer than ten atoms.", "run_times": ["r²SCAN and HSE06 on the channel's crystal in our DFT code (8 atoms): 8 s on 16 vCPUs (Intel Xeon).", "melt, quench and vibrations of the glass with PET-MAD, 6 runs (95 atoms): 2,011 to 2,158 s each on 4 vCPUs (AMD EPYC).", "r²SCAN relaxation of the glass in our DFT code, 6 runs (95 atoms): 299 to 763 s each on 16 vCPUs (Intel Xeon).", "levels of the glass in our DFT code, once with HSE06 and twice with dielectric-dependent PBE0, 6 runs (95 atoms): 316 to 429 s each on 16 vCPUs (Intel Xeon).", "melt and quench of the insulator on the channel with PET-MAD, 10 runs (264 atoms): 1,079 to 1,753 s each on 16 vCPUs (AMD EPYC, Intel Xeon).", "r²SCAN relaxation of the stack in our DFT code, 10 runs (360 atoms): 222 to 527 s each on 16 vCPUs (Intel Xeon)."]}